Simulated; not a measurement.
{"formula": "Si3N4", "crystal": "β-Si3N4", "space_group": "P6_3/m", "property": "how much a point defect lowers the lattice thermal conductivity", "of": {"defect": "Y on Si's site", "site": "6h (0.1754, 0.406, 0.25)", "charge": -1, "unpaired_electrons": 0, "guest's_distance_from_that_site_in_r²SCAN_Å": 0.18, "masses_amu": {"Y": 88.9, "Si": 28.1}, "1e20_per_cm3_as_percent_of_the_atoms": 0.1}, "series": ["Defects on Si's site in β-Si3N4, at a charge of −1, as scatterers of heat", "Y on Si's site in β-Si3N4, at each charge, as a scatterer of heat", "Y on Si's site in different crystals, at a charge of −1, as a scatterer of heat"], "method": {"programs": "VASP 6.6.1 for the forces, phono3py 4.13 for three-phonon scattering and the Boltzmann equation, FourPhonon 1.3 for four-phonon scattering, and our own scripts for the sum over the three lowest branches, isotope scattering (by Tamura's formula), relaxations, force constants and T-matrix", "steps": ["The defect's spin and starting structure were taken from a separate search of ours in VASP, among several structures. By that search's energies in r²SCAN, set against HSE06's band edges, this is its stable charge for Fermi levels from 0.98 to 5.45 eV above the valence-band top, in a gap of 5.77 eV.", "It was relaxed in r²SCAN in supercells of 84 and 210 sites, and from r²SCAN's structure in HSE06 and in PBEsol in 84, each at that method's own lattice constants, in a uniform background charge. Its distances and stretching constants are given for the large supercell in r²SCAN, and for the small one in the other two.", "In each of those, force constants were calculated for the guest and its first neighbours, and for any far-moved or spin-bearing atoms and their neighbours, by moves of ±0.02 Å, with symmetry used for equivalent atoms. In r²SCAN's small supercell that was done for the nearest 17 atoms, out to about the second neighbours, and every method takes the outer ones' part from there. HSE06 and PBEsol take the change from the small supercell to the large one from r²SCAN. Further out, to about 9 Å, the change in the force constants comes from the defect's strain and the pure crystal's third-order constants.", "Each phonon's rate of scattering is the T-matrix's, which holds to all orders for one defect in an endless crystal (after Mingo and others, 2010). It's averaged over the defect's orientations, multiplied by the concentration, and added to the phonon's other rates. A rate that is given for a frequency is a weighted mean over the phonons within about 12% of it, each scaled to it as the fourth power (or within about 20% and as the square, for the pure crystal's). So near a sharp resonance it can be far from the rate at that very frequency. Mass and bonds interfere, so their separate parts don't add up to the whole. A resonance here is a frequency at which one scattering channel's phase shift rises through an odd multiple of π/2, where that channel scatters as strongly as it can. It may be sharp or very broad, and is counted only if the shift goes on by at least 0.1π before it falls back. The shifts are found with the crystal's spectrum smoothed over about 0.2% of its highest frequency, so a resonance that needs a sharper feature of that spectrum, such as a flat band's edge, isn't counted. In 200 tests on coarser grids of frequencies and wavevectors, 96% gave the same result within 3%. In the others the lowest resonance moved by up to 60%, or was found on only one grid.", "The pure crystal was relaxed in each method, at 0 K and with no thermal expansion. HSE06's was relaxed in r²SCAN with the hybrid's change in the forces and stress added, as found in a supercell of 84 atoms.", "Its harmonic force constants come from moving each atom by ±0.02 Å, in r²SCAN in a supercell of 210 atoms. HSE06's and PBEsol's are those, plus the method's own difference from r²SCAN in 84 atoms. Each supercell has one k-point, away from Γ, and a cutoff of 420 eV. The dipoles' long-range part has VASP's Born charges in PBEsol, and the electronic permittivity in r²SCAN from our DFT code. It's multiplied by 1.01 in HSE06 and 0.93 in PBEsol, as fitted to their distant force constants.", "Its third- and fourth-order constants were fitted to the forces in small, randomly shaken supercells, in r²SCAN and in PBEsol. HSE06 has no fit of its own. It takes r²SCAN's, with the third order multiplied by 1.01, the ratio of the two methods' cubic forces in one shaken supercell.", "The conductivity is the lattice's alone, with three-phonon, four-phonon and natural isotope scattering, and is a mean over directions unless one is named. Relaxation times were summed over a mesh of 1,701 wavevectors, except in the three lowest branches, which our own script summed over 6,000 distinct ones that crowd towards Γ. There the three- and four-phonon rates are interpolated, with the three-phonon ones near Γ calculated on meshes two and four times as fine. For longer waves than were calculated, both are taken to fall as the square of the frequency. What the full solution of the Boltzmann equation adds to the relaxation times' result was taken from a mesh of 275 wavevectors, and the tunnelling between branches was added."], "known_error": "This method missed our pass mark against measurements at 300 K. For 11 impurities that give few free carriers, r²SCAN's added thermal resistivity is typically off by a factor of 1.6, either way, where the mark was 1.5. The worst three are off by 2.5 to 3, and the conductivity itself typically by 22%. Of 21 pairs of their samples that differ clearly, 15 are in the right order. A twelfth impurity gave no result. It's much worse for dopants that give free carriers. For five in Si, 3C-SiC and GaN, the measured added resistivity is typically four times r²SCAN's, and can be far more, probably because the carriers' own scattering is left out. So these values aren't those of a crystal with that many free carriers. The change in the force constants is cut off beyond the nearest atoms, in every method alike. Against r²SCAN's own forces for a frozen sound wave, on ten dopants, that put the bonds' part of the scattering off by about 10% in the middle of the acoustic band, and by a typical factor of 1.5 (2.7 at worst) at the lowest frequencies tested, either way. Against published calculations of 12 defects, r²SCAN's added resistivity is within 40% for nine. For three shallow dopants it's about two to four times smaller than theirs, which we haven't explained."}, "results": {"r²SCAN": {"mean_conductivity_at_300_K_without_free_carriers_W_per_m_K": {"pure": 208, "1e17 per cm³": 206, "1e18 per cm³": 194, "1e19 per cm³": 139, "1e20 per cm³": 60.6, "1e21 per cm³": 22.4}, "defects_per_cm3_that_lower_it_by": {"a tenth": 1.6e+18, "half": 2.6e+19}, "with_1e20_defects_per_cm3": {"fall_at_300_K_percent": 71, "added_thermal_resistivity_at_300_K_m_K_per_kW": 12, "conductivity_at_300_K_with_part_of_the_scattering_W_per_m_K": {"the change of mass alone": 109, "the change of the bonds alone": 72.2}, "other_conductivities_W_per_m_K": {"across c, at 300 K": {"pure": 143, "with_defects": 46.6}, "along c, at 300 K": {"pure": 337, "with_defects": 88.6}, "at 200 K": {"pure": 395, "with_defects": 83.5}, "at 400 K": {"pure": 137, "with_defects": 49.5}, "at 600 K": {"pure": 80.8, "with_defects": 37.3}, "with boundaries that limit free paths to 20 nm, at 300 K": {"pure": 25.1, "with_defects": 15.6}, "with boundaries that limit free paths to 100 nm, at 300 K": {"pure": 66.8, "with_defects": 25.6}, "with boundaries that limit free paths to 1000 nm, at 300 K": {"pure": 143, "with_defects": 35.4}}, "below_which_half_of_the_heat_is_carried_by_relaxation_times_at_300_K": {"frequency_THz": {"pure": 5.0}, "free_path_nm": {"pure": 260}}, "mean_scattering_rates_of_phonons_at_300_K_per_ns": {"2 THz": {"by_the_defects": 11, "by_their_mass_alone": 0.73, "by_their_bonds_alone": 4.1, "in_the_pure_crystal": 5.8}, "3 THz": {"by_the_defects": 340, "by_their_mass_alone": 6.2, "by_their_bonds_alone": 59, "in_the_pure_crystal": 13}, "4 THz": {"by_the_defects": 440, "by_their_mass_alone": 21, "by_their_bonds_alone": 220, "in_the_pure_crystal": 17}, "6 THz": {"by_the_defects": 200, "by_their_mass_alone": 150, "by_their_bonds_alone": 260, "in_the_pure_crystal": 37}, "8 THz": {"by_the_defects": 190, "by_their_mass_alone": 88, "by_their_bonds_alone": 190, "in_the_pure_crystal": 52}, "12 THz": {"by_the_defects": 160, "by_their_mass_alone": 58, "by_their_bonds_alone": 140, "in_the_pure_crystal": 86}}}, "lowest_resonance": {"frequency_THz": 2.9}, "the_guest's_neighbours": [{"to": "2 N", "distance_Å": 2.1, "stretching_constant_eV_per_Å2": 15.0}, {"to": "2 N", "distance_Å": 2.12, "stretching_constant_eV_per_Å2": 13.6}], "Si's_neighbours_in_the_pure_crystal": [{"to": "4 N", "distance_Å": 1.73, "stretching_constant_eV_per_Å2": 15.8}], "principal_stiffnesses_against_moving_that_atom_alone_eV_per_Å2": {"Y": [20.8, 25.0, 31.3], "Si in the pure crystal": [33.6, 36.5, 38.8]}}, "HSE06": {"mean_conductivity_at_300_K_without_free_carriers_W_per_m_K": {"pure": 207, "1e17 per cm³": 206, "1e18 per cm³": 194, "1e19 per cm³": 139, "1e20 per cm³": 61.1, "1e21 per cm³": 22.6}, "defects_per_cm3_that_lower_it_by": {"a tenth": 1.6e+18, "half": 2.7e+19}, "with_1e20_defects_per_cm3": {"fall_at_300_K_percent": 71, "added_thermal_resistivity_at_300_K_m_K_per_kW": 12, "conductivity_at_300_K_with_part_of_the_scattering_W_per_m_K": {"the change of mass alone": 108, "the change of the bonds alone": 72.9}, "other_conductivities_W_per_m_K": {"across c, at 300 K": {"pure": 143, "with_defects": 47.2}, "along c, at 300 K": {"pure": 336, "with_defects": 88.9}, "at 200 K": {"pure": 391, "with_defects": 83.8}, "at 400 K": {"pure": 137, "with_defects": 50.0}, "at 600 K": {"pure": 81.0, "with_defects": 37.7}, "with boundaries that limit free paths to 20 nm, at 300 K": {"pure": 25.3, "with_defects": 15.8}, "with boundaries that limit free paths to 100 nm, at 300 K": {"pure": 67.2, "with_defects": 25.9}, "with boundaries that limit free paths to 1000 nm, at 300 K": {"pure": 143, "with_defects": 35.8}}, "below_which_half_of_the_heat_is_carried_by_relaxation_times_at_300_K": {"frequency_THz": {"pure": 5.0}, "free_path_nm": {"pure": 260}}, "mean_scattering_rates_of_phonons_at_300_K_per_ns": {"2 THz": {"by_the_defects": 10, "by_their_mass_alone": 0.72, "by_their_bonds_alone": 3.8, "in_the_pure_crystal": 6.0}, "3 THz": {"by_the_defects": 330, "by_their_mass_alone": 6.2, "by_their_bonds_alone": 54, "in_the_pure_crystal": 13}, "4 THz": {"by_the_defects": 440, "by_their_mass_alone": 21, "by_their_bonds_alone": 210, "in_the_pure_crystal": 17}, "6 THz": {"by_the_defects": 200, "by_their_mass_alone": 140, "by_their_bonds_alone": 260, "in_the_pure_crystal": 37}, "8 THz": {"by_the_defects": 190, "by_their_mass_alone": 87, "by_their_bonds_alone": 190, "in_the_pure_crystal": 53}, "12 THz": {"by_the_defects": 160, "by_their_mass_alone": 59, "by_their_bonds_alone": 140, "in_the_pure_crystal": 86}}}, "lowest_resonance": {"frequency_THz": 2.9}, "the_guest's_neighbours": [{"to": "2 N", "distance_Å": 2.09, "stretching_constant_eV_per_Å2": 15.2}, {"to": "1 N", "distance_Å": 2.1, "stretching_constant_eV_per_Å2": 14.3}, {"to": "1 N", "distance_Å": 2.12, "stretching_constant_eV_per_Å2": 13.4}], "Si's_neighbours_in_the_pure_crystal": [{"to": "4 N", "distance_Å": 1.73, "stretching_constant_eV_per_Å2": 16.1}], "principal_stiffnesses_against_moving_that_atom_alone_eV_per_Å2": {"Y": [20.8, 25.3, 31.5], "Si in the pure crystal": [33.9, 37.0, 39.3]}}, "PBEsol": {"mean_conductivity_at_300_K_without_free_carriers_W_per_m_K": {"pure": 165, "1e17 per cm³": 164, "1e18 per cm³": 155, "1e19 per cm³": 115, "1e20 per cm³": 51.3, "1e21 per cm³": 18.9}, "defects_per_cm3_that_lower_it_by": {"a tenth": 1.9e+18, "half": 3.1e+19}, "with_1e20_defects_per_cm3": {"fall_at_300_K_percent": 69, "added_thermal_resistivity_at_300_K_m_K_per_kW": 13, "conductivity_at_300_K_with_part_of_the_scattering_W_per_m_K": {"the change of mass alone": 90.9, "the change of the bonds alone": 60.9}, "other_conductivities_W_per_m_K": {"across c, at 300 K": {"pure": 113, "with_defects": 39.2}, "along c, at 300 K": {"pure": 267, "with_defects": 75.4}, "at 200 K": {"pure": 306, "with_defects": 68.7}, "at 400 K": {"pure": 110, "with_defects": 42.2}, "at 600 K": {"pure": 65.5, "with_defects": 31.8}, "with boundaries that limit free paths to 20 nm, at 300 K": {"pure": 23.3, "with_defects": 14.7}, "with boundaries that limit free paths to 100 nm, at 300 K": {"pure": 59.0, "with_defects": 23.6}, "with boundaries that limit free paths to 1000 nm, at 300 K": {"pure": 118, "with_defects": 32.1}}, "below_which_half_of_the_heat_is_carried_by_relaxation_times_at_300_K": {"frequency_THz": {"pure": 4.9}, "free_path_nm": {"pure": 210}}, "mean_scattering_rates_of_phonons_at_300_K_per_ns": {"2 THz": {"by_the_defects": 18, "by_their_mass_alone": 0.9, "by_their_bonds_alone": 5.6, "in_the_pure_crystal": 7.8}, "3 THz": {"by_the_defects": 300, "by_their_mass_alone": 7.1, "by_their_bonds_alone": 68, "in_the_pure_crystal": 17}, "4 THz": {"by_the_defects": 420, "by_their_mass_alone": 24, "by_their_bonds_alone": 230, "in_the_pure_crystal": 21}, "6 THz": {"by_the_defects": 210, "by_their_mass_alone": 140, "by_their_bonds_alone": 240, "in_the_pure_crystal": 45}, "8 THz": {"by_the_defects": 190, "by_their_mass_alone": 75, "by_their_bonds_alone": 190, "in_the_pure_crystal": 66}, "12 THz": {"by_the_defects": 150, "by_their_mass_alone": 55, "by_their_bonds_alone": 120, "in_the_pure_crystal": 110}}}, "lowest_resonance": {"frequency_THz": 2.8}, "the_guest's_neighbours": [{"to": "2 N", "distance_Å": 2.1, "stretching_constant_eV_per_Å2": 14.7}, {"to": "1 N", "distance_Å": 2.1, "stretching_constant_eV_per_Å2": 13.8}, {"to": "1 N", "distance_Å": 2.12, "stretching_constant_eV_per_Å2": 12.9}], "Si's_neighbours_in_the_pure_crystal": [{"to": "4 N", "distance_Å": 1.74, "stretching_constant_eV_per_Å2": 15.6}], "principal_stiffnesses_against_moving_that_atom_alone_eV_per_Å2": {"Y": [19.7, 24.4, 30.3], "Si in the pure crystal": [31.8, 35.1, 37.2]}}}, "agreement": "At 300 K, 1e20 of these defects per cm³ lower the mean conductivity by 71% in r²SCAN, 71% in HSE06 and 69% in PBEsol. So the methods agree closely on the added resistivity, whose largest value is 1.16 times the smallest. Beside that of the Si that it replaces, the guest's mean stiffness is 29% lower in r²SCAN, 30% lower in HSE06 and 29% lower in PBEsol. In every method the change of the bonds alone scatters more than that of mass. The lowest resonance is at 2.9 THz in r²SCAN, 2.9 THz in HSE06 and 2.8 THz in PBEsol.", "structure": {"host": {"cell_in_Å": {"r²SCAN": {"a": 7.605, "c": 2.906}, "HSE06": {"a": 7.598, "c": 2.902}, "PBEsol": {"a": 7.626, "c": 2.911}}, "sites_in_r²SCAN": [["Si", "6h", 0.1754, 0.406, 0.25], ["N", "2c", 0.3333, 0.6667, 0.25], ["N", "6h", 0.3303, 0.299, 0.25]], "starting_structure": "a measured one from the Crystallography Open Database"}, "the_guest's_place_in_r²SCAN_as_fractions_of_the_cell": [0.155, 0.412, 0.25], "nearby_atoms_in_r²SCAN_in_Å_from_the_guest_with_x_along_a_and_y_in_the_plane_of_a_and_b": [["Y", 0.0, 0.0, 0.0], ["N", -0.85, -0.61, 1.82], ["N", -0.85, -0.61, -1.82], ["N", 0.45, 2.06, 0.0], ["N", 1.95, -0.84, 0.0], ["N", -2.32, 1.63, 0.0], ["Si", -1.01, 2.83, 0.0], ["Si", 0.15, -0.08, -3.01], ["Si", 0.15, -0.08, 3.01], ["Si", -2.15, -1.61, 1.54], ["Si", -2.15, -1.61, -1.54], ["N", -2.01, -2.47, 0.0], ["Si", 2.04, 2.48, 0.0], ["Si", 2.65, -1.22, 1.46], ["Si", 2.65, -1.22, -1.46], ["N", 0.37, 1.66, -2.91], ["N", 0.37, 1.66, 2.91]]}, "notes": {"on all the methods": ["These values are for this defect alone, spread at random, with no clusters or precipitates. The higher concentrations may be far more than the crystal can dissolve.", "A charged defect comes with free carriers or with other defects that balance its charge, and their own scattering is left out, as is any heat that carriers conduct. For a shallow dopant, the free carriers can scatter more than the dopant does.", "The charge's pull on the ions is included only within the supercell. In 16 tests in r²SCAN, carrying it on to 11 Å by Coulomb's law typically raised the added resistivity by about 10% (from −4 to +21%), so it's probably a little low here, unless other charges screen that pull. The rates at the lowest frequencies typically rose by half, and at most nearly threefold, while some others fell. In 56 more tests it moved the lowest resonance by over 10% in about a tenth, and at most by a factor of two.", "In r²SCAN the defect has less symmetry in the small supercell than in the large one. So where HSE06 and PBEsol split neighbours or stiffnesses that are alike in r²SCAN, that's probably their small supercell's doing.", "Spin–orbit coupling is left out.", "In r²SCAN, the added resistivity at 1e20 per cm³ changes by 1.6% without the finest mesh of wavevectors, by relaxation times, and by 0.43% if the second neighbours' own force constants come from the strain alone.", "Our conductivity of pure β-Si3N4 is about twice the measured one in r²SCAN and HSE06, and 1.5 times in PBEsol. Li and others (1999) found 69 W/(m K) across c and 180 along it, in single grains of a ceramic, and Tatsumi, Togo and Tanaka (arXiv:1612.08480), who quote that, calculated nearly the same. We haven't explained the gap, though fresh force constants in PBEsol gave our own value again within 5%. So our conductivities, and the shares by which defects lower them, may be much too high.", "The pure crystal's own force constants and scattering rates were calculated once beforehand, in 600 core-hours, which the runs below leave out.", "VASP prints its BRMIX warning once in a charged cell's first, rough run, since that starts from neutral atoms' density. That one is harmless."]}, "run_times": ["r²SCAN relaxation in VASP (84 atoms): 449 s on 16 vCPUs (Intel Xeon).", "r²SCAN force constants in VASP, 3 runs (84 atoms): 781 to 2,426 s each on 16 vCPUs (AMD EPYC, Intel Xeon).", "the change in the force constants, and the supercell's stability, 4 runs: 2 to 3 s each on 4 vCPUs (Intel Xeon).", "r²SCAN relaxation in VASP (210 atoms): 1,153 s on 32 vCPUs (AMD EPYC).", "r²SCAN force constants in VASP, 8 runs (210 atoms): 1,049 to 2,741 s each on 32 vCPUs (AMD EPYC, Intel Xeon).", "the change in the force constants, matched between the supercells, 3 runs: 2 to 3 s each on 4 vCPUs (AMD EPYC).", "the T-matrix, and the Boltzmann equation in phono3py, 3 runs: 161 to 202 s each on 16 vCPUs (AMD EPYC).", "the scattering's phase shifts, for any resonances, 3 runs: 64 to 82 s each on 16 vCPUs (AMD EPYC, Intel Xeon).", "HSE06 relaxation in VASP (84 atoms): 420 s on 16 vCPUs (AMD EPYC).", "HSE06 force constants in VASP, 6 runs (84 atoms): 1,059 to 2,504 s each on 16 vCPUs (AMD EPYC, Intel Xeon).", "PBEsol relaxation in VASP (84 atoms): 187 s on 16 vCPUs (Intel Xeon).", "PBEsol force constants in VASP (84 atoms): 1,689 s on 16 vCPUs (Intel Xeon)."]}